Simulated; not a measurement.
{"formula": "Nb3Cr8Si8", "space_group": "Pnma", "property": "orbital make-up of the electronic states", "method": {"name": "r²SCAN, with Löwdin's projections of the states", "program": "our DFT code", "known_error": "In our tests on 61 crystals, our DFT code and VASP agreed within 0.05 eV on a centre and 1 point on a share nine times in ten, but another choice of orbitals often changes a share by 10 to 60% of itself, and typically moves a centre by 0.1 eV, or by 0.3 for an early metal's d and 0.7 for a metal's p."}, "notes": ["Our DFT code projects the states on free atoms' orbitals, made orthogonal by Löwdin's method, and our own script averages over energy, so counts and shares are approximate.", "A shell's centre is the mean energy of the middle 80% of its filled states, over all its element's atoms, and its marks are the means around their 10% and 90% points. Its count includes its share of the bonds, so a formally empty shell has one too.", "Energies are from the Fermi level, and states are counted down to −17 eV. A shell may have gaps between its marks, so its centre is a mean and needn't be a level. Weight in a distant band can pull a mark far out, and the centre too.", "Densities of states are of both spins, and are converged to about 5%, except beside narrow peaks and in dips. Those at the Fermi level are averaged over about 0.1 eV, so beside a steep edge they take in its tail.", "The rest of the states lies in shells that aren't named, such as most elements' outer s, or in no orbital, as between the atoms. Most metals' empty p shells aren't projected on, so their neighbours' counts and shares take in part of that weight.", "The remaining notes are on the crystal's structure and ground state.", "r²SCAN can give a metal moments that are too large, or that the real one lacks, and can choose the wrong order.", "r²SCAN's large moments on Cr made several metals' volumes over 5% too large in our tests."], "caution": "The crystal's structure or ground state is in some doubt; see the notes after the results.", "values": {"filled_shells": {"Nb 4d": {"electrons_per_atom": 4.5, "centre_eV": -2.89, "lower_mark_eV": -7.0, "upper_mark_eV": -0.7}, "Cr 3d": {"electrons_per_atom": 5.2, "centre_eV": -2.33, "lower_mark_eV": -5.0, "upper_mark_eV": -0.6}, "Si 3p": {"electrons_per_atom": 2.8, "centre_eV": -4.01, "lower_mark_eV": -7.4, "upper_mark_eV": -1.7}}, "states_at_the_fermi_level_per_eV_per_atom": 0.57, "mean_states_per_eV_per_atom_in_ranges_from_the_fermi_level": {"−1.5 to 0 eV": 0.63, "−0.3 to 0 eV": 0.49, "0 to 0.3 eV": 0.53, "0 to 1.5 eV": 0.77}, "shares_at_the_fermi_level_percent": {"Cr 3d": 68, "Nb 4d": 18, "Si 3p": 8, "the rest": 6}, "states_at_the_fermi_level_per_eV_per_atom_of_its_element": {"Nb 4d": 0.65, "Cr 3d": 0.92, "Si 3p": 0.11}}, "structure": {"cell": {"a": 13.182, "b": 4.861, "c": 15.818}, "sites": [["Nb", "4c", 0.0668, 0.25, 0.1956], ["Nb", "4c", 0.2489, 0.25, 0.4716], ["Nb", "4c", 0.3661, 0.25, 0.0426], ["Cr", "4c", 0.1206, 0.25, 0.9941], ["Cr", "4c", 0.1366, 0.25, 0.6571], ["Cr", "4c", 0.3123, 0.25, 0.7477], ["Cr", "4c", 0.456, 0.25, 0.5937], ["Cr", "8d", 0.0596, 0.0029, 0.3769], ["Cr", "8d", 0.1354, 0.0077, 0.826], ["Si", "4c", 0.0507, 0.25, 0.5169], ["Si", "4c", 0.208, 0.25, 0.3071], ["Si", "4c", 0.2742, 0.25, 0.8971], ["Si", "4c", 0.4124, 0.25, 0.1991], ["Si", "4c", 0.4495, 0.25, 0.4394], ["Si", "4c", 0.4976, 0.25, 0.747], ["Si", "8d", 0.2132, 0.0005, 0.116]], "relaxed_in": "r²SCAN", "starting_structure": "a calculated one from the Materials Project"}, "ground_state": {"method": "r²SCAN", "program": "our DFT code", "energy_above_hull_meV_per_atom": 0, "magnetic_order": "antiferromagnetic"}, "notes_on_the_results": {"notes": ["Within 1.5 eV of the Fermi level the density of states, per eV and atom and averaged over about 0.1 eV, is highest (0.97) at +1.30 eV. Within 1.5 eV of the Fermi level it is lowest (0.44) at −0.25 eV.", "The remaining notes are on the crystal's structure and ground state.", "In its magnetic order, a distortion shifts atoms by up to 0.03 Å, which is averaged out in the structure that is given."]}, "run_times": {"this_property": ["Our DFT code, r²SCAN single point with density of states (76 atoms, 63 k-points, 350-point k-mesh for the density of states, spin-polarised): 1.8 h on 16 vCPUs (Intel Xeon)."]}}